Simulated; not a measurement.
{"formula": "AmBO3", "space_group": "Pnma", "property": "magnetic ordering temperature, exchange couplings and magnons", "method": {"name": "r²SCAN fit to collinear orders' energies, with a classical Monte Carlo", "program": "The DFT code and UppASD 6.0.2", "known_error": "Our tests had too few crystals with such spins to give its error."}, "notes": ["The couplings are from the energies of collinear orders, with the relaxed crystal held. 23 runs were made, in cells of up to 40 atoms. The k-meshes have 40 to 90 points.", "The Curie–Weiss temperature is much rougher than an ordering temperature, and can have the wrong sign where couplings compete.", "With the same couplings, quantum spins S would have mean-field and Curie–Weiss temperatures (S + 1)/S times as large as these classical ones.", "The remaining notes are on the crystal's structure and ground state.", "Nearly all the compounds of Am from which the hull is built are copies of like elements' compounds, so a missing competing phase is likelier than usual.", "A partly filled 5f shell has several states in r²SCAN, and a calculation can end in one that is up to 0.1 eV per atom above the lowest, with another gap and another ranking of the magnetic orders. In our tests against measurement, r²SCAN bound trivalent americium too weakly, by about 0.8 eV for each Am atom, and tetravalent by 0.4. So it can make americium divalent where it really isn't.", "The ground state's moments on americium are the spins alone, without the orbital moments that spin–orbit coupling brings. In trivalent americium, the usual kind, the orbital moment cancels the spin, so americium may really have no moment.", "r²SCAN puts the filled 5f levels of americium too high and the empty ones too low, so the real gap may be much wider than r²SCAN's, as it was by 1.5 to 2 eV in our tests of three dioxides.", "The ground state's two gaps alone don't show whether spin–orbit coupling has inverted the bands.", "With spin–orbit coupling a gap in r²SCAN is usually too narrow, unless the bands are inverted, so it needn't be nearer the real one than the gap without.", "r²SCAN can choose the wrong magnetic order, or give one to a crystal that really has none."], "values": {"neel_temperature_K": null}, "structure": {"cell": {"a": 5.759, "b": 5.053, "c": 7.987}, "sites": [["Am", "4c", 0.2408, 0.25, 0.0861], ["B", "4c", 0.087, 0.25, 0.7369], ["O", "4c", 0.0997, 0.25, 0.5674], ["O", "8d", 0.0935, 0.0164, 0.825]], "relaxed_in": "r²SCAN", "starting_structure": "a guess, made by putting other elements into another crystal's structure, with its cell estimated from like compounds, by learned potentials and a fit to DFT's volumes"}, "ground_state": {"method": "r²SCAN", "program": "dft", "energy_above_hull_meV_per_atom": 22, "magnetic_order": "antiferromagnetic"}, "notes_on_the_results": {"notes": ["Because of the f moments of Am, none of the figures below is given as a value.", "They are fitted to E = −Σ J e·e over pairs of unit vectors, so a positive J favours parallel spins. There are 12 couplings, out to 7.7 Å, which take in those of longer bonds. Of the couplings, 3 are too small to tell from none, and taken as none. The fit has no separate term for one bond within that reach, at 7.53 Å, so its coupling is either missing or taken in by others. The fit misses the energies by 0.02 meV per spin, where those energies span 11 meV per spin. The spins are Am 6.0 μB, by the orders' net moments. Spin–orbit coupling is left out, and the functional describes the f moments of Am badly, so what follows may be far from the truth.", "The chief couplings in meV, each with the first atom's number of such neighbours and how their spins lie: Am–Am −0.23 (2 at 4.00 Å, opposed), −1.10 (2 at 4.15 Å, opposed), +2.00 (4 at 4.73 Å, parallel), +0.50 (2 at 5.05 Å, parallel), −0.02 (2 at 5.76 Å, parallel), +0.14 (2 at 6.09 Å, opposed), +0.08 (4 at 6.38 Å, opposed), +0.04 (4 at 7.37 Å, parallel), +0.02 (2 at 7.68 Å, opposed).", "All of one atom's couplings add up to: Am +11.1 meV. In such a sum each counts as positive where it favours this order. In the model, parallel spins lie 2.0 meV per spin above this order, with the structure held.", "In the model this order is stable against every small turn, so no spiral, canting or other order lies lower.", "In a classical Monte Carlo (UppASD) it orders at 31 K, against 43 K in mean field. The Curie–Weiss temperature is +27 K for these classical spins.", "Magnons, by UppASD's linear spin-wave theory without anisotropy: their band is 6.0 meV wide, and long waves travel at 0.79 km/s in the fastest direction and 0.32 in the slowest.", "The remaining notes are on the crystal's structure and ground state.", "The crystal lies 22 meV per atom above another structure of this formula, one built by analogy with a form of YBO₃, in space group Cmcm."]}, "run_times": {"this_property": ["r²SCAN single point, 3 runs (20 atoms, 90 k-points, spin-polarised): 97 s to 2.5 min each on 4 vCPUs (Intel Xeon), summing to 6.6 min.", "r²SCAN single point, 20 runs (spin-polarised): from 26 s (20 atoms, 90 k-points) to 1.9 min (40 atoms, 54 k-points) on 16 vCPUs (Intel Xeon), summing to 20 min.", "UppASD, classical Heisenberg Monte Carlo temperature scan with the model's ground state and spin waves (4 spins and 48 couplings per cell, supercells of some thousands of spins): 21 s on 16 vCPUs (AMD EPYC).", "Together these used 5.8 vCPU-hours."]}}